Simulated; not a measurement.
{"formula": "CsMnSe2", "space_group": "Immm", "property": "band gap", "method": {"name": "HSE06, without phonons or spin–orbit coupling", "program": "dft", "known_error": "In our tests on 44 magnetic insulators of 3d metals, HSE06 missed the measured gap, mostly an edge of absorption, by 0.7 eV on average, and was usually too wide."}, "notes": ["Whether the gap is direct is judged in the zone of the magnetic cell, which is twice as large as the crystal's primitive cell and folds its bands.", "HSE06 can hold up moments and open a false gap in a compound that is really a metal, as many with one d electron or a mixed valence are.", "The remaining notes are on the crystal's structure and ground state.", "r²SCAN+rVV10 can choose the wrong magnetic order, or give one to a crystal that really has none."], "caution": "The crystal's structure or ground state is in some doubt; see the notes after the results.", "structure": {"cell": {"a": 6.197, "b": 7.208, "c": 11.579}, "sites": [["Cs", "4i", 0, 0, 0.3219], ["Mn", "4e", 0.2602, 0, 0], ["Se", "4g", 0, 0.2468, 0], ["Se", "4j", 0.5, 0, 0.1627]], "relaxed_in": "r²SCAN+rVV10", "starting_structure": "a calculated one from the Alexandria database"}, "values": {"band_gap_eV": 0.55, "gap_type": "indirect, but nearly direct", "least_direct_gap_eV": 0.57}, "ground_state": {"method": "r²SCAN+rVV10", "program": "dft", "energy_above_hull_meV_per_atom": 79, "band_gap_eV": 0.29, "magnetic_order": "antiferromagnetic"}, "notes_on_the_results": {"notes": ["The remaining notes are on the crystal's structure and ground state.", "The crystal's relaxation began in space group Imm2 with 8 atoms in the primitive cell, and ended within 0.03 Å of the higher symmetry of space group Immm.", "In its magnetic order, a distortion strains the crystal by up to 0.2%, which is averaged out in the structure that is given.", "Calculated moments can open a gap as narrow as this crystal's in one that is really a metal, as r²SCAN's do in TaSe₂, though a real gap may also be wider."]}, "run_times": {"this_property": ["HSE06 single point with band energies, 2 runs (16 atoms, 18 k-points, spin-polarised): 1.9 min (bands at 5 k-points) and 2.3 min (bands at 6 k-points) on 16 vCPUs (Intel Xeon).", "HSE06 single point with band energies (16 atoms, 18 k-points, bands at 6 k-points, spin-polarised): 42 s on 32 vCPUs (Intel Xeon).", "PBEsol+U single point, 2 runs (16 atoms, 9 k-points, spin-polarised): 11 s each on 4 vCPUs (Intel Xeon).", "PBEsol+U search for the lowest filling of the orbitals (16 atoms, 9 k-points, spin-polarised, light settings): 11 s on 4 vCPUs (Intel Xeon).", "Together these used 93 vCPU-minutes."]}}